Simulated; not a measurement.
{"formula": "SrLa3Cu4O10", "space_group": "Pm", "property": "orbital make-up of the electronic states", "method": {"name": "r²SCAN, with Löwdin's projections of the states", "program": "our DFT code", "known_error": "In our tests on 61 crystals, our DFT code and VASP agreed within 0.05 eV on a centre and 1 point on a share nine times in ten, but another choice of orbitals often changes a share by 10 to 60% of itself, and typically moves a centre by 0.1 eV, or by 0.3 for an early metal's d and 0.7 for a metal's p."}, "notes": ["Our DFT code projects the states on free atoms' orbitals, made orthogonal by Löwdin's method, and our own script averages over energy, so counts and shares are approximate.", "A shell's centre is the mean energy of the middle 80% of its filled states, over all its element's atoms, and its marks are the means around their 10% and 90% points. Its count includes its share of the bonds, so a formally empty shell has one too.", "What a shell has below the lowest energy that is counted, as in the 2s bands of N, O and F, is left out, so its count can be short.", "Energies are from the Fermi level, and states are counted down to −12 eV. A shell may have gaps between its marks, so its centre is a mean and needn't be a level. Weight in a distant band can pull a mark far out, and the centre too.", "Densities of states are of both spins, and are converged to about 5%, except beside narrow peaks and in dips. Those at the Fermi level are averaged over about 0.1 eV, so beside a steep edge they take in its tail.", "The rest of the states lies in shells that aren't named, such as most elements' outer s, or in no orbital, as between the atoms. Most metals' empty p shells aren't projected on, so their neighbours' counts and shares take in part of that weight.", "The empty d shell of Sr is projected on for the shares, and not for the counts.", "The d shells of Sr and La are wide enough to take in part of the neighbours' states, so their weight in the filled states and at the Fermi level can be too high.", "The f shell of La is empty in the free atom, so its count is mixed in from other states, and its weight in the filled states and at the Fermi level depends much on the projection.", "The remaining notes are on the crystal's structure and ground state.", "Without a U, r²SCAN can turn an insulating oxide or halide with moments into a metal.", "r²SCAN can give a metal moments that are too large, or that the real one lacks, and can choose the wrong order."], "values": {"filled_shells": {"La 5d": {"electrons_per_atom": 1.2, "centre_eV": -3.73, "lower_mark_eV": -5.7, "upper_mark_eV": -1.7}, "La 4f": {"electrons_per_atom": 0.2, "centre_eV": -2.69, "lower_mark_eV": -5.1, "upper_mark_eV": -1.3}, "Cu 3d": {"electrons_per_atom": 9.2, "centre_eV": -2.98, "lower_mark_eV": -5.3, "upper_mark_eV": -1.3}, "O 2p": {"electrons_per_atom": 5.0, "centre_eV": -3.37, "lower_mark_eV": -5.7, "upper_mark_eV": -1.4}}, "states_at_the_fermi_level_per_eV_per_atom": 0.097, "mean_states_per_eV_per_atom_in_ranges_from_the_fermi_level": {"−1.5 to 0 eV": 0.5, "−0.3 to 0 eV": 0.16, "0 to 0.3 eV": 0.12, "0 to 1.5 eV": 0.14}, "shares_at_the_fermi_level_percent": {"O 2p": 46, "Cu 3d": 44, "La 5d": 1, "La 4f": 1, "the rest": 8}, "states_at_the_fermi_level_per_eV_per_atom_of_its_element": {"Sr 4d": 0.005, "La 5d": 0.006, "La 4f": 0.003, "Cu 3d": 0.19, "O 2p": 0.082}}, "structure": {"cell": {"a": 5.459, "b": 3.858, "c": 10.554, "beta": 90.13}, "sites": [["Sr", "1a", 0.0058, 0, 0.0006], ["La", "1a", 0.111, 0, 0.4984], ["La", "1a", 0.4985, 0, 0.7818], ["La", "1a", 0.6085, 0, 0.2734], ["Cu", "1b", 0.0188, 0.5, 0.7465], ["Cu", "1b", 0.0894, 0.5, 0.2459], ["Cu", "1b", 0.5201, 0.5, 0.028], ["Cu", "1b", 0.5927, 0.5, 0.5324], ["O", "1a", 0.0169, 0, 0.7376], ["O", "1a", 0.0873, 0, 0.2491], ["O", "1a", 0.5141, 0, 0.0343], ["O", "1a", 0.5866, 0, 0.535], ["O", "1b", 0.2649, 0.5, 0.9116], ["O", "1b", 0.2996, 0.5, 0.6372], ["O", "1b", 0.3665, 0.5, 0.3537], ["O", "1b", 0.7466, 0.5, 0.8499], ["O", "1b", 0.787, 0.5, 0.1458], ["O", "1b", 0.8684, 0.5, 0.4267]], "relaxed_in": "r²SCAN", "starting_structure": "a calculated one from the Materials Project"}, "ground_state": {"method": "r²SCAN", "program": "our DFT code", "energy_above_hull_meV_per_atom": 6, "magnetic_order": "antiferromagnetic"}, "notes_on_the_results": {"notes": ["Within 1.5 eV of the Fermi level the density of states, per eV and atom and averaged over about 0.1 eV, is highest (1.65) at the lower end of that range. Unaveraged, it is under 0.002, as in a gap or a very light band, from about +0.91 to +1.16 eV."]}, "run_times": {"this_property": ["Our DFT code, r²SCAN single point with density of states, 2 runs (36 atoms, 175 k-points, 972-point k-mesh for the density of states, spin-polarised): 19 min each on 16 vCPUs (AMD EPYC).", "Of these, the runs added for the analysis of the shells (methods run: r²SCAN) used 5.2 vCPU-hours.", "Of these, the runs added for the analysis of the Fermi level (methods run: r²SCAN) used 5.1 vCPU-hours.", "A calculation may also rest on runs that weren't added for it."]}}